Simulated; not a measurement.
{"formula": "MgZrPd2Sb2", "space_group": "I-42d", "property": "electronic permittivity and Born charges", "method": {"name": "HSE06 perturbation theory, with the ions held, on the structure from r²SCAN", "program": "dft", "known_error": "In our tests of HSE06 on 19 crystals without moments, the electronic permittivity was typically 2% from the measured one, and at worst 35% too low."}, "notes": ["The structure's stability wasn't tested in HSE06.", "The values leave out spin–orbit coupling."], "caution": "Some of these results are doubtful; see the notes after them.", "values": {"electronic_permittivity": null, "refractive_index": null, "principal_refractive_indices": null, "birefringence": null, "reflectance_below_the_gap": null, "electronic_polarisability_Å3_per_formula_unit": null, "electronic_permittivity_tensor": null, "born_charges_e": null}, "structure": {"cell": {"a": 6.329, "c": 12.722}, "sites": [["Mg", "4a", 0, 0, 0], ["Zr", "4b", 0, 0, 0.5], ["Pd", "8d", 0.2576, 0.25, 0.125], ["Sb", "8c", 0, 0, 0.2469]], "relaxed_in": "r²SCAN", "starting_structure": "a calculated one from the Open Quantum Materials Database"}, "ground_state": {"method": "r²SCAN", "program": "dft", "energy_above_hull_meV_per_atom": 0, "magnetic_order": "none"}, "notes_on_the_results": {"notes": ["The numbers that follow are only as calculated, and are too unsure to count as results. The response to a field didn't converge with the k-points of our usual mesh, and no finer one was run.", "Electronic permittivity ε∞, with the ions held: 15.89 in the plane of a and b and 15.84 along c, with a mean of 15.87. Well below the gap and above the vibrations, the mean gives a refractive index of 3.984, and the birefringence is 0.005, with the lower index for a field along c.", "Born charges in e, as means over directions: Mg +2.51, Zr +2.42, Pd −2.50 (principal values −2.84, −2.65 and −2.01), Sb +0.04 (principal values −0.16, +0.04 and +0.24).", "Where the gap without exact exchange is narrow or closed, as it is here, HSE06's electronic permittivity can be far off.", "The remaining notes are on the crystal's structure and ground state.", "Without spin–orbit coupling, a narrow gap in r²SCAN of a compound of Sb, Te, Hg or Tl can be too wide as well as too narrow."]}, "run_times": {"this_property": ["HSE06 single point (12 atoms, 32 k-points): 22 s on 16 vCPUs (AMD EPYC).", "HSE06 DFPT permittivity and Born charges with their ground state (12 atoms, 32 k-points): 12 min on 32 vCPUs (AMD EPYC).", "Together these used 6.6 vCPU-hours."]}}